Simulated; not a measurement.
{"property": "XPS core-level shifts at a defect", "host": "4H-SiC", "formula": "SiC", "space_group": "P6_3mc", "defect": "Mg on a site of Si next to an interstitial C", "symbol": "Mg_Si–C_i(0)", "charge": 0, "series": ["Core-level shifts of Mg in 4H-SiC", "Core-level shifts of the host's atoms around a guest on a site of Si next to an interstitial C in 4H-SiC"], "method": "Every value is calculated by DFT, and not measured, in the plane-wave PAW program VASP 6.6.1. The cell has 160 sites, on a lattice from r²SCAN in our DFT code, with one mean-value k-point, a cutoff of 410 eV and the PAW files C, Mg_GW and Si_GW. The start is the lowest state of this charge in an earlier search of many sites, shapes and spins, in r²SCAN and HSE06. Its relaxation is in the meta-GGA r²SCAN, as a closed shell. That state's bonds, charges and core levels are used to choose at most three atoms, within 5.5 Å of the defect. On that structure, r²SCAN, the screened hybrid HSE06 and the GGA PBEsol give each one's binding energy as the difference of two total energies (ΔSCF), without and with a whole core hole. Its electron leaves the cell, the valence electrons relax, and the atoms and the other core electrons are held. The hole has no spin, and there is no spin–orbit coupling. Such an energy holds a constant of the PAW file, so only its shift is given, from a reference in the same supercell. Our own code aligns each cell with the perfect one by its far atoms' core levels, and takes out the potential of a charged defect's images, as Kumagai and Oba's point charges (Phys. Rev. B 89, 195205) in the crystal's calculated static permittivity. Bader charges are from critic2, with the smooth valence density summed in the whole density's basins, so they can differ from all-electron ones. The warm-ups start from neutral atoms' density, which in a charged cell draws a harmless warning from VASP's mixer (BRMIX).", "definitions": "A positive shift is to a higher binding energy. It's that between two peaks of one sample, with one Fermi level, in the limit of few defects. A defect that moves the Fermi level also moves all the peaks together, which isn't counted. A charged defect's own potential is counted, with no screening by free carriers or by a nearby defect of the other sign. The initial-state part is from the Kohn–Sham core level in the ground state, and the screening part is the rest, which is negative where the electrons screen the hole better than at the reference. The final state is the one that an SCF with a closed shell reached, and there are no satellites, widths or intensities. Few atoms lie beside a dilute defect, so a shift doesn't show that its peak could be seen. A small v is a vacancy.", "lab_check": "This method missed its lab check, whose mark was a mean miss of 25%. On 36 shifts of a host's atom with one or two known bonds changed, r²SCAN's mean miss was 0.63 eV, or 56% of the measured shifts' mean size (59% in HSE06 and 52% in PBEsol). Of the 34 that were measured at 0.3 eV or more, it gave 33 the right sign and 1 almost no shift, but it gave the smaller shift of Si–H in silicon the wrong sign. All are lines of O, C, Si, Ge or As, so no metal's line was checked, and none was measured at a lone defect in a bulk crystal. They are of the same bond at a surface, at an interface or in a film, where its strain, screening and charge differ. Our shift was too large in 13 of the 14 where our defect was charged (mostly O–H), and too small in 15 of the 22 where it was neutral. On 6 shifts between two forms of a guest, mostly in heavily doped or implanted samples, r²SCAN's mean miss was 2.55 eV (89%), with every sign right. Most of that miss is from two shifts in SiO₂ between forms of opposite charge, which it made about 2.5 times too large.", "known_error": "In our tests in r²SCAN, a cell about twice as large moved 35 shifts at 16 charged defects by a mean 0.02 eV (1.5% of their mean size) and at most 0.08, and 12 shifts at 6 neutral ones by a mean 0.04 eV (6%) and at most 0.15, at a deep defect in silicon. A cutoff of 600 eV with harder PAW files for the light elements moved 20 shifts by a mean 0.01 eV (0.7%). Like atoms' core levels in the perfect cells differ by up to 0.04 eV, and mostly by under 0.01, so a shift of under 0.1 eV means little. Searching 61 defects again, with three times the random moves, found a lower state at 7 of their 183 stable charges (4%).", "notes": ["In our test on one pair of gas molecules, the frozen core of this PAW file for Mg made the Mg 2p shift 13% larger than all-electron ΔSCF's in PySCF."], "lines": [{"line": "Mg 2p", "atom": "Mg2", "which": "the defect's own Mg", "neighbours_in_r²SCAN": "5 C at 2.03 to 2.26 Å", "against": "the line of Mg_Si(-2) in the same crystal", "shift_eV": {"r²SCAN": 1.39, "HSE06": 1.41, "PBEsol": 1.33}, "agreement_between_methods": "The three methods agree on the sign. They span 0.08 eV, or 6% of their mean size.", "parts_in_r²SCAN_eV": {"initial_state": 1.38, "screening": 0.01}, "alignment_and_images_included_in_r²SCAN_eV": 0.72, "reference_sites_in_r²SCAN": [{"neighbours": "4 C at 2.08 to 2.10 Å", "Bader_charge_e": 1.56}]}, {"line": "C 1s", "atom": "C1", "which": "part of the defect itself, on no site of C's own or sharing one", "neighbours_in_r²SCAN": "1 C at 1.24 Å, 2 Si at 1.88 to 1.91 Å and 1 Mg at 2.26 Å", "against": "the mean line of C's sites in the perfect crystal", "note": "With the hole the far atoms feel only part of the charge that they do of a hole in the perfect crystal (54% in r²SCAN, 58% in HSE06 and 54% in PBEsol). So some charge may have fallen towards that hole, or another final state may lie close by, and this shift is less sure.", "shift_eV": {"r²SCAN": 1.2, "HSE06": 1.41, "PBEsol": 1.02}, "agreement_between_methods": "The three methods agree on the sign. They span 0.39 eV, or 32% of their mean size.", "parts_in_r²SCAN_eV": {"initial_state": 1.25, "screening": -0.05}, "alignment_and_images_included_in_r²SCAN_eV": 0.01, "reference_sites_in_r²SCAN": [{"share": 0.5, "neighbours": "4 Si at 1.88 to 1.90 Å", "Bader_charge_e": -2.73, "shift_from_the_mean_eV": -0.03}, {"share": 0.5, "neighbours": "4 Si at 1.89 Å", "Bader_charge_e": -2.73, "shift_from_the_mean_eV": 0.03}]}, {"line": "C 1s", "atom": "C3", "which": "of the C at and around the defect, the one with the largest initial-state shift, which is bonded to the defect's own C", "neighbours_in_r²SCAN": "1 C at 1.24 Å, 1 Si at 1.76 Å and 1 Mg at 2.21 Å", "against": "the line of C on the same kind of site in the perfect crystal", "no_value": {"r²SCAN": "With the core hole, the far atoms feel about half of the usual charge or less, by a rough test of ours. So unless a filled defect level is only polarised, the valence band may have given the defect much of an electron, leaving a hole spread over the cell, whose energy this cell can't give."}}], "structure_in_r²SCAN": {"shape": "One Mg lies on a 4-fold site of Si, with 5 C at 2.03 to 2.26 Å. One C lies 0.66 Å from a 4-fold site of C, with 1 C at 1.24 Å, 2 Si at 1.88 to 1.91 Å and 1 Mg at 2.26 Å. Those two atoms are 2.26 Å apart. Of the host's other atoms, these have drawn apart: Si–C from 1.90 to 2.52 Å and Si–C from 1.88 to 2.47 Å. The site of Si that holds Mg is of kind 1 of 2, which has 4 C at 1.88 to 1.89 Å in the perfect crystal. The site of C that holds C and C is of kind 1 of 2, which has 4 Si at 1.88 to 1.90 Å in the perfect crystal.", "largest_force_eV_per_Å": 0.03, "triplet_above_the_closed_shell_at_this_structure_and_k_point_eV": 1.77, "nearest_and_most_shifted_atoms": {"columns": "atom, x, y and z (Å from the defect's middle), and initial-state shift (eV; C 1s, Mg 2p and Si 2p) from its own site in the perfect crystal, or for one of the defect's own atoms from its reference", "rows": ["C1 0.274 -0.965 -0.519 +1.25", "Mg2 -0.274 0.965 0.519 +1.38", "C3 -0.771 -1.151 0.119 +2.02", "Si4 -0.191 -1.036 -2.335 +0.49", "Si5 1.510 -2.013 0.484 +0.61", "C6 -2.011 1.679 -0.261 -1.11", "C7 1.469 1.685 -0.262 -0.97", "C8 -0.284 0.685 2.544 -1.03", "C9 2.933 -1.066 -0.183 +0.08", "C10 1.327 -1.982 -2.783 +0.14", "C11 -0.264 0.754 -2.744 +0.07", "Si12 -1.847 3.366 0.429 -0.25", "Si13 1.296 3.371 0.436 -0.26", "Si14 -0.280 2.463 3.004 -0.24", "Si15 -2.162 -2.099 0.621 +0.24", "C16 1.276 -3.716 -0.186 +0.32", "C17 -1.790 -1.942 -2.691 +0.37"]}, "references": {"Mg_Si(-2)": "One Mg lies on a 4-fold site of Si, with 4 C at 2.08 to 2.10 Å. The site of Si that holds Mg is of kind 1 of 2, which has 4 C at 1.88 to 1.89 Å in the perfect crystal."}, "primitive_cell_Å": ["3.0779 0.0000 0.0000", "-1.5390 2.6655 0.0000", "0.0000 0.0000 10.0772"], "supercell_matrix": [[0, 4, 0], [2, -1, -1], [-5, -2, 0]], "nearest_image_Å": 12.3}, "run_times": ["r²SCAN relaxation in VASP, with core levels and a triplet's single point, 2 runs (160 to 161 atoms): 702 to 731 s each on 16 vCPUs (AMD EPYC).", "r²SCAN relaxation of the perfect cell in VASP, with core levels and Bader charges (160 atoms): 369 s on 16 vCPUs (AMD EPYC).", "r²SCAN single point in VASP, and its Bader charges in critic2, 3 runs (160 to 161 atoms): 202 to 286 s each on 16 vCPUs (AMD EPYC).", "r²SCAN single points without a core hole and with each, in VASP, from a semilocal warm-up, 3 runs (160 to 161 atoms): 596 to 1,103 s each on 16 vCPUs (AMD EPYC).", "HSE06 single point without a core hole, in VASP, from a semilocal warm-up, 3 runs (160 to 161 atoms): 436 to 671 s each on 16 vCPUs (AMD EPYC).", "HSE06 single point with a core hole, in VASP, from a semilocal warm-up, 5 runs (160 to 161 atoms): 540 to 1,021 s each on 16 vCPUs (AMD EPYC).", "PBEsol single points without a core hole and with each, in VASP, from a semilocal warm-up, 3 runs (160 to 161 atoms): 136 to 249 s each on 16 vCPUs (AMD EPYC).", "PBEsol single point without a core hole, in VASP, from a semilocal warm-up (160 atoms): 72 s on 16 vCPUs (AMD EPYC)."]}